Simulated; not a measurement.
{"defect": "a vacancy of As", "place": "0.7 Å into the In₀.₅Ga₀.₅As from interface 1, the (001) interface of In₀.₅Ga₀.₅As under In₀.₅Al₀.₅As", "stack": "In₀.₅Al₀.₅As on In₀.₅Ga₀.₅As(001)", "series": ["the As vacancy in a stack of In₀.₅Al₀.₅As on In₀.₅Ga₀.₅As(001), by its depth at interface 1, the (001) interface of In₀.₅Ga₀.₅As under In₀.₅Al₀.₅As"], "model": "The clean cell has 192 atoms and is 11.8 × 11.8 Å in the plane. It repeats 19 Å of In₀.₅Ga₀.₅As and 16 Å of In₀.₅Al₀.₅As, with no vacuum. The cell is a coherent (001) superlattice of 19 Å of In₀.₅Ga₀.₅As and 16 Å of In₀.₅Al₀.₅As, with InP's r²SCAN lattice constant in the plane (a = 5.907 Å). The In₀.₅Ga₀.₅As is stretched by 0.3%. The In₀.₅Al₀.₅As is stretched by 0.3%. An alloy is ordered, so that each site's four neighbours have their sublattice's mean composition, and its band edges differ somewhat from a random one's. It was built from the ideal lattices, and r²SCAN relaxed its atoms and its period.", "method": "Plane-wave PAW DFT in our DFT code, with waves that fade out about a cutoff of 510 eV and end at 561, the one k-point (¼, ¼, ¼) and 0.01 eV of Gaussian smearing. The meta-GGA r²SCAN and the screened hybrid HSE06 each relaxed all the atoms, at a fixed lattice. The learned potential PET-MAD, which knows no charge, relaxed 70 starts near this site and proposed 22 forms. Rough neutral single points, and then the relaxed states' orbitals, suggested which charges could be stable with the Fermi level between about -0.2 and 1.2 eV on HSE06's scale below. No charge past ±4 was tried, nor past ±2 in a cell that differs from the clean one only by an O atom or an added H. r²SCAN relaxed the likeliest forms, and some that were built by rule, with the charge +3, +2, +1, 0, −1, −2, −3 or −4. In each charge that it held, it also relaxed any new form among the lowest two that another learned potential found from those forms and 32 or more distortions. That search had two rounds, whose starts and forms are counted together, repeats included. The second had more and other distortions, and handed up to twice as many forms to r²SCAN. HSE06 relaxed the lowest of them and further starts, with the charge +3, +2, +1, 0, −1, −2 or −3. Each charge's lowest state was then solved again, in every functional, with a free spin and a search for lower electronic states. A charge counts only if it stays at the defect. Its periodic images are removed by this study's own solution of Komsa and Pasquarello's model, with a Gaussian charge and a fitted dipole between layers of calculated permittivity, lined up at the far atoms. As a check, HSE06 relaxed each state again in a cell of twice the area, without that search. A layer's band edges are calculated apart, in the same functional on a k-mesh, and lined up by the potential at its inner atoms. They are the bulk material's, and lack a thin layer's confinement, though a monolayer's are those of the lone sheet. A crystal's have r²SCAN's shift from spin–orbit coupling, which nothing else has, and a glass's lie in the tails of its bands. No energy has vibrations or temperature.", "known_errors": "Against 10 measured levels of dangling bonds at Si and SiC under SiO₂, HSE06 was 0.58 eV off on average (28% of the gap). That failed our check, as it did no better between like cases than predicting no change. On Si its +1/0 levels were on average 0.31 eV too low (28%), and its 0/−1 levels 0.13 eV too high (12%). On SiC those of a C adatom over a second-layer C, which may not be the measured centre, were 2.01 eV too high (62%). Against 46 measured levels of main-group defects in bulk crystals, placed in the middle of such stacks' channels, HSE06 gave a value for 43, and was 0.13 eV off on average (7% of the gap). That missed our marks, but beat predicting no change between like cases. Against 24 measured levels of transition metals placed likewise, HSE06 was 0.18 eV off on average (13% of the gap). That passed our check. Against 7 measured valence offsets of heterojunctions, HSE06 was 0.12 eV off on average (23% of their size). That missed our marks, but beat predicting no change between like cases. HSE06's isotropic hyperfine couplings were a median of 22% from 9 measured ones. That missed our marks, but beat predicting no change between like cases. This stack's HSE06 barrier for holes from In₀.₅Ga₀.₅As into In₀.₅Al₀.₅As, as a mean over its interfaces, is 0.00 eV (1%) over the median of 2 laboratories' measurements. A 4×4 k-mesh moved r²SCAN's formation energies of seven defects by up to 0.03 eV (about 1%) in a stack on Si that is 12 Å wide, and a Si vacancy's by 0.18 eV (about 5%) in one of 11 Å. The search for forms had one round unless the method says two, and it can miss a lower one, above all in a glass. After one round, a harder search put some charge over 0.1 eV lower in r²SCAN in 18 of 70 random defects, by 0.55 eV on average (19% of those formation energies) and up to 1.3. After two, a third round did so in 8 of 50 others, by 0.47 eV on average (23% of those formation energies) and up to 1.0. A state with fewer than two unpaired electrons had our DFT code's light search for lower electronic states, and its standard one lowered none of 180 such states. In 139 defects, VASP's r²SCAN levels on the same structures differed by 0.02 eV on average (0.8% of the first layer's HSE06 gap).", "notes": ["In HSE06's charge −3 a neighbouring In has moved into the vacant site and left its own, which makes another defect. So a level between such a charge and another joins two different defects.", "A cell of twice the area moves HSE06's energy of charge −3 by +0.19 eV, so the values aren't converged to better than that.", "At a level outside the gap of In₀.₅Ga₀.₅As, one of the two charges would in time give its carrier to those bands. It stays at the defect here, since this thin cell's gap is wider or its own atoms hold it."], "conventions": "Edges, levels and orbitals count from each functional's own valence edge of In₀.₅Ga₀.₅As, where that layer comes nearest to the defect. A formation energy has the Fermi level there, and exchanges atoms with grey As. A solid element has its r²SCAN structure, with rVV10 for As, a dense k-mesh, and no spin unless it's Cr, Mn, Fe, Co or Ni. Atoms keep their numbers in the clean stack. The near atoms' places count from the defect's centre, with z across the layers. Each is at its periodic image nearest that, so a bond may cross the cell's edge. An IAO charge is an atom's charge in our DFT code's intrinsic atomic orbitals. A distortion includes any shift of whole layers against each other, which so small a cell can exaggerate.", "the_site_in_the_clean_stack_in_HSE06": {"atoms": [{"atom": "As98", "bonds_angstrom": ["Al 2.482", "Ga 2.489", "In 2.621", "In 2.623"], "bond_angles_degrees": [105.1, 108.6, 109.6, 109.7, 109.8, 113.7], "iao_charge": -0.23}], "distances_between_its_neighbours_angstrom": [4.14, 4.16, 4.16, 4.18, 4.18, 4.18]}, "band_edges_eV": {"HSE06": {"In₀.₅Ga₀.₅As": {"valence": 0.0, "conduction": 0.51}, "In₀.₅Al₀.₅As": {"valence": -0.22, "conduction": 1.11}}, "HISS": {"In₀.₅Ga₀.₅As": {"valence": 0.0, "conduction": 0.83}, "In₀.₅Al₀.₅As": {"valence": -0.24, "conduction": 1.47}}, "TASK": {"In₀.₅Ga₀.₅As": {"valence": 0.0, "conduction": 0.82}, "In₀.₅Al₀.₅As": {"valence": -0.26, "conduction": 1.62}}, "r²SCAN": {"In₀.₅Ga₀.₅As": {"valence": 0.0, "conduction": 0.19}, "In₀.₅Al₀.₅As": {"valence": -0.22, "conduction": 0.85}}, "G₀W₀ from HSE06, in the bulk crystal, on HSE06's scale, with no like correction to the defect's levels": {"known_error": "G₀W₀'s edges aren't shown to be better than the hybrids'. It has no vertex terms or vibrations, its gap of Si is 1.41 eV, or 26% over the 1.12 measured at room temperature, and a start from r²SCAN made seven crystals' gaps 6 to 15% narrower.", "In₀.₅Ga₀.₅As": {"valence": -0.54, "conduction": 0.13}, "In₀.₅Al₀.₅As": {"valence": -0.81, "conduction": 0.78}}}, "lowest held charges as the Fermi level rises through the gap of In₀.₅Ga₀.₅As": {"HSE06": ["+1"], "HISS": ["+1"], "TASK": ["+1", "0", "−1"], "r²SCAN": ["+1"]}, "charge_transition_levels": [{"charges": "+3/+2", "eV": {"HSE06": -0.01, "HISS": 0.15, "TASK": -0.28}, "against In₀.₅Ga₀.₅As": {"under the valence edge": ["HSE06", "TASK"], "in the gap": ["HISS"]}, "in_HSE06": {"both_charges_can_be_the_lowest": false, "mass_weighted_distortion_angstrom_root_u": 9.8, "from the edges of In₀.₅Ga₀.₅As, eV": {"over_valence": -0.01, "under_conduction": 0.53}, "from the edges of In₀.₅Al₀.₅As, eV": {"over_valence": 0.21, "under_conduction": 1.12}, "at the fixed atoms of charge +3": {"vertical_level_eV": 0.51, "relaxation_energy_eV": 0.52}, "eV in a cell of twice the area": 0.01}}, {"charges": "+3/+1", "eV": {"HSE06": -0.3, "HISS": -0.13, "TASK": -0.54, "r²SCAN": -0.53}, "against In₀.₅Ga₀.₅As": {"under the valence edge": ["HSE06", "HISS", "TASK", "r²SCAN"]}, "in_HSE06": {"both_charges_can_be_the_lowest": true, "mass_weighted_distortion_angstrom_root_u": 18.1, "note": "The two charges differ in their bonds, so the distortion and any relaxation energy include that rebonding, which may have a barrier.", "from the edges of In₀.₅Ga₀.₅As, eV": {"over_valence": -0.3, "under_conduction": 0.81}, "from the edges of In₀.₅Al₀.₅As, eV": {"over_valence": -0.08, "under_conduction": 1.41}, "eV in a cell of twice the area": -0.28}}, {"charges": "+2/+1", "eV": {"HSE06": -0.59, "HISS": -0.41, "TASK": -0.8}, "against In₀.₅Ga₀.₅As": {"under the valence edge": ["HSE06", "HISS", "TASK"]}, "in_HSE06": {"both_charges_can_be_the_lowest": false, "mass_weighted_distortion_angstrom_root_u": 8.3, "note": "The two charges differ in their bonds, so the distortion and any relaxation energy include that rebonding, which may have a barrier.", "from the edges of In₀.₅Ga₀.₅As, eV": {"over_valence": -0.59, "under_conduction": 1.1}, "from the edges of In₀.₅Al₀.₅As, eV": {"under_conduction": 1.7}, "at the fixed atoms of charge +2": {"vertical_level_eV": 0.13, "relaxation_energy_eV": 0.72}, "eV in a cell of twice the area": -0.57}}, {"charges": "+1/0", "eV": {"HSE06": 0.78, "HISS": 0.98, "TASK": 0.68, "r²SCAN": 0.51}, "against In₀.₅Ga₀.₅As": {"over the conduction edge": ["HSE06", "HISS", "r²SCAN"], "in the gap": ["TASK"]}, "in_HSE06": {"both_charges_can_be_the_lowest": false, "mass_weighted_distortion_angstrom_root_u": 5.8, "from the edges of In₀.₅Ga₀.₅As, eV": {"over_valence": 0.78, "under_conduction": -0.26}, "from the edges of In₀.₅Al₀.₅As, eV": {"over_valence": 1.0, "under_conduction": 0.34}, "at the fixed atoms of charge +1": {"vertical_level_eV": 1.2, "relaxation_energy_eV": 0.43}, "at the fixed atoms of charge 0": {"relaxation_energy_eV": 0.41}, "eV in a cell of twice the area": 0.85}}, {"charges": "+1/−1", "eV": {"HSE06": 0.74, "HISS": 0.98, "TASK": 0.69, "r²SCAN": 0.5}, "against In₀.₅Ga₀.₅As": {"over the conduction edge": ["HSE06", "HISS", "r²SCAN"], "in the gap": ["TASK"]}, "in_HSE06": {"both_charges_can_be_the_lowest": true, "note": "The two charges differ in their bonds, so the distortion and any relaxation energy include that rebonding, which may have a barrier.", "from the edges of In₀.₅Ga₀.₅As, eV": {"over_valence": 0.74, "under_conduction": -0.23}, "from the edges of In₀.₅Al₀.₅As, eV": {"over_valence": 0.96}, "eV in a cell of twice the area": 0.75}}, {"charges": "0/−1", "eV": {"HSE06": 0.71, "HISS": 0.98, "TASK": 0.71, "r²SCAN": 0.48}, "against In₀.₅Ga₀.₅As": {"over the conduction edge": ["HSE06", "HISS", "r²SCAN"], "in the gap": ["TASK"]}, "in_HSE06": {"both_charges_can_be_the_lowest": false, "note": "The two charges differ in their bonds, so the distortion and any relaxation energy include that rebonding, which may have a barrier.", "from the edges of In₀.₅Ga₀.₅As, eV": {"over_valence": 0.71, "under_conduction": -0.19}, "from the edges of In₀.₅Al₀.₅As, eV": {"over_valence": 0.93, "under_conduction": 0.41}, "at the fixed atoms of charge 0": {"vertical_level_eV": 1.11, "relaxation_energy_eV": 0.4}, "at the fixed atoms of charge −1": {"vertical_level_eV": 0.38, "relaxation_energy_eV": 0.32}, "eV in a cell of twice the area": 0.65}}, {"charges": "−1/−2", "eV": {"HSE06": 1.18, "HISS": 1.43, "TASK": 1.17, "r²SCAN": 0.91}, "against In₀.₅Ga₀.₅As": {"over the conduction edge": ["HSE06", "HISS", "TASK", "r²SCAN"]}, "in_HSE06": {"both_charges_can_be_the_lowest": false, "note": "The two charges differ in their bonds, so the distortion and any relaxation energy include that rebonding, which may have a barrier.", "from the edges of In₀.₅Ga₀.₅As, eV": {"over_valence": 1.18, "under_conduction": -0.67}, "from the edges of In₀.₅Al₀.₅As, eV": {"over_valence": 1.4, "under_conduction": -0.07}, "at the fixed atoms of charge −2": {"vertical_level_eV": 0.72, "relaxation_energy_eV": 0.46}, "eV in a cell of twice the area": 1.28}}, {"charges": "−1/−3", "eV": {"HSE06": 1.13, "HISS": 1.35, "TASK": 1.11, "r²SCAN": 0.89}, "against In₀.₅Ga₀.₅As": {"over the conduction edge": ["HSE06", "HISS", "TASK", "r²SCAN"]}, "in_HSE06": {"both_charges_can_be_the_lowest": true, "note": "The two charges differ in their bonds, so the distortion and any relaxation energy include that rebonding, which may have a barrier.", "from the edges of In₀.₅Ga₀.₅As, eV": {"over_valence": 1.13, "under_conduction": -0.61}, "from the edges of In₀.₅Al₀.₅As, eV": {"over_valence": 1.35, "under_conduction": -0.02}, "eV in a cell of twice the area": 1.2}}, {"charges": "−2/−3", "eV": {"HSE06": 1.07, "HISS": 1.26, "TASK": 1.06, "r²SCAN": 0.86}, "against In₀.₅Ga₀.₅As": {"over the conduction edge": ["HSE06", "HISS", "TASK", "r²SCAN"]}, "in_HSE06": {"both_charges_can_be_the_lowest": false, "from the edges of In₀.₅Ga₀.₅As, eV": {"over_valence": 1.07, "under_conduction": -0.56}, "from the edges of In₀.₅Al₀.₅As, eV": {"over_valence": 1.3, "under_conduction": 0.04}, "at the fixed atoms of charge −2": {"vertical_level_eV": 1.34, "relaxation_energy_eV": 0.27}, "at the fixed atoms of charge −3": {"vertical_level_eV": 0.83, "relaxation_energy_eV": 0.25}, "eV in a cell of twice the area": 1.13}}], "U = E(q+1) + E(q−1) − 2E(q), in eV, by q": {"+2": {"HSE06": -0.58, "HISS": -0.56, "TASK": -0.52}, "+1": {"HSE06": 1.36, "HISS": 1.39, "TASK": 1.48}, "0": {"HSE06": -0.07, "HISS": -0.01, "TASK": 0.03, "r²SCAN": -0.03}, "−1": {"HSE06": 0.48, "HISS": 0.46, "TASK": 0.46, "r²SCAN": 0.43}, "−2": {"HSE06": -0.11, "HISS": -0.17, "TASK": -0.1, "r²SCAN": -0.06}}, "charge_states": [{"charge": "+3", "formation_energy_eV": {"HSE06": 2.95, "HISS": 2.83, "r²SCAN": 3.6}, "in_HSE06": {"net_spin_moment_mu_B": 0, "atoms": [{"atom": "Al110", "bonds_angstrom": {"As114": 2.398, "As118": 2.405, "As102": 2.413}, "bond_angles_degrees": [117.9, 118.5, 121.4], "iao_charge": 0.45, "iao_charge_in_the_clean_stack": 0.33}, {"atom": "Ga93", "bonds_angstrom": {"As81": 2.405, "As86": 2.412, "As101": 2.421}, "bond_angles_degrees": [117.7, 118.3, 121.0], "iao_charge": 0.25, "iao_charge_in_the_clean_stack": 0.11}, {"atom": "In90", "bonds_angstrom": {"As88": 2.561, "As82": 2.564, "As104": 2.566}, "bond_angles_degrees": [115.6, 119.0, 119.8], "iao_charge": 0.38, "iao_charge_in_the_clean_stack": 0.24}, {"atom": "In105", "bonds_angstrom": {"As120": 2.564, "As113": 2.567, "As103": 2.573}, "bond_angles_degrees": [115.3, 119.1, 120.8], "iao_charge": 0.38, "iao_charge_in_the_clean_stack": 0.25}], "distances_across_the_defect_angstrom": {"In90–In105": 4.99, "Ga93–In90": 5.09, "Al110–In90": 5.11, "Ga93–In105": 5.12, "Al110–In105": 5.13, "Al110–Ga93": 5.27}, "largest_move_of_a_host_atom_angstrom": {"within 5 Å": 0.66, "beyond": 0.14}, "localised_orbitals": [{"eV": 0.52, "spin": "both", "filling": 0.0, "share_on_the_near_atoms": 0.7, "largest_shares": {"In105": 0.18, "In90": 0.14, "Al110": 0.11, "Ga93": 0.09}}, {"eV": 1.24, "spin": "both", "filling": 0.0, "share_on_the_near_atoms": 0.42, "largest_shares": {"Ga93": 0.17, "Ga77": 0.03, "In91": 0.03, "As86": 0.03}}, {"eV": 1.45, "spin": "both", "filling": 0.0, "share_on_the_near_atoms": 0.46, "largest_shares": {"In90": 0.1, "In105": 0.07, "Ga93": 0.05, "Al110": 0.05}}], "included_correction_for_periodic_images_eV": 0.33, "near_atoms_angstrom": {"Ga93": [1.68, 1.84, -1.85], "In90": [-1.91, -1.77, -1.75], "Al110": [1.7, -1.89, 1.87], "In105": [-1.92, 1.75, 1.79], "As101": [2.74, 2.94, 0.02], "As118": [2.73, -0.01, 2.96], "As86": [2.74, -0.03, -2.96], "As102": [2.74, -2.98, -0.02], "As82": [0.05, -2.92, -2.93], "As113": [0.05, 2.92, 2.94], "As81": [-0.04, 3.04, -3.04], "As114": [-0.05, -3.04, 3.04], "As103": [-3.22, 2.98, -0.05], "As88": [-3.21, 0.05, -2.99], "As120": [-3.22, -0.11, 3.0], "As104": [-3.22, -3.02, 0.07], "Al125": [1.35, 1.42, 4.47]}}, "change of HSE06's formation energy in a cell of twice the area, eV": -0.02}, {"charge": "+2", "formation_energy_eV": {"HSE06": 2.93, "HISS": 2.99}, "in_HSE06": {"net_spin_moment_mu_B": 1, "atoms": [{"atom": "Al110", "bonds_angstrom": {"As114": 2.403, "As118": 2.412, "As102": 2.416}, "bond_angles_degrees": [117.3, 117.8, 119.8], "iao_charge": 0.41, "iao_charge_in_the_clean_stack": 0.33}, {"atom": "Ga93", "bonds_angstrom": {"As81": 2.408, "As86": 2.414, "As101": 2.421}, "bond_angles_degrees": [117.5, 118.3, 120.0], "iao_charge": 0.24, "iao_charge_in_the_clean_stack": 0.11}, {"atom": "In90", "bonds_angstrom": {"As104": 2.612, "As88": 2.612, "As82": 2.643}, "bond_angles_degrees": [108.6, 109.1, 109.8], "iao_charge": 0.21, "iao_charge_in_the_clean_stack": 0.24}, {"atom": "In105", "bonds_angstrom": {"As120": 2.607, "As103": 2.614, "As113": 2.64}, "bond_angles_degrees": [109.4, 109.6, 111.5], "iao_charge": 0.22, "iao_charge_in_the_clean_stack": 0.25}], "distances_across_the_defect_angstrom": {"In90–In105": 3.93, "Al110–In90": 4.58, "Al110–In105": 4.63, "Ga93–In90": 4.65, "Ga93–In105": 4.68, "Al110–Ga93": 5.16}, "largest_move_of_a_host_atom_angstrom": {"within 5 Å": 0.58, "beyond": 0.13}, "hirshfeld_spins": {"In90": 0.25, "In105": 0.24, "Al110": 0.05, "As120": 0.04}, "hyperfine_couplings_MHz": [{"atom": "In105", "isotope": "In-115", "isotropic": 429.7, "principal_values": [359.1, 361.7, 568.4]}, {"atom": "In90", "isotope": "In-115", "isotropic": 414.8, "principal_values": [342.3, 345.0, 557.2]}, {"atom": "As120", "isotope": "As-75", "isotropic": 9.2, "principal_values": [-6.5, -4.8, 38.7]}, {"atom": "As104", "isotope": "As-75", "isotropic": 6.3, "principal_values": [-8.8, -7.2, 35.0]}], "localised_orbitals": [{"eV": -0.66, "spin": "up", "filling": 1.0, "share_on_the_near_atoms": 0.39, "largest_shares": {"In90": 0.11, "In105": 0.09, "As88": 0.03, "Al110": 0.03}}, {"eV": 0.11, "spin": "down", "filling": 0.0, "share_on_the_near_atoms": 0.75, "largest_shares": {"In90": 0.21, "In105": 0.2, "Al110": 0.06, "As120": 0.04}}, {"eV": 0.97, "spin": "up", "filling": 0.0, "share_on_the_near_atoms": 0.57, "largest_shares": {"In90": 0.17, "In105": 0.11, "Ga93": 0.07, "As82": 0.04}}, {"eV": 1.14, "spin": "down", "filling": 0.0, "share_on_the_near_atoms": 0.46, "largest_shares": {"Ga93": 0.14, "In90": 0.1, "In91": 0.03, "Ga96": 0.03}}], "included_correction_for_periodic_images_eV": 0.15, "near_atoms_angstrom": {"In90": [-1.66, -1.4, -1.36], "In105": [-1.69, 1.37, 1.42], "Al110": [1.62, -1.84, 1.8], "Ga93": [1.65, 1.83, -1.82], "As113": [0.0, 2.83, 2.84], "As82": [-0.01, -2.83, -2.84], "As118": [2.73, -0.03, 2.94], "As86": [2.74, -0.02, -2.94], "As101": [2.75, 2.95, 0.02], "As102": [2.74, -2.98, -0.01], "As81": [-0.04, 3.05, -3.03], "As114": [-0.05, -3.06, 3.03], "As88": [-3.18, 0.04, -2.93], "As103": [-3.19, 2.94, -0.04], "As120": [-3.2, -0.1, 2.95], "As104": [-3.19, -2.98, 0.05], "Al125": [1.33, 1.42, 4.41]}}, "change of HSE06's formation energy in a cell of twice the area, eV": 0.0}, {"charge": "+1", "formation_energy_eV": {"HSE06": 2.35, "HISS": 2.58, "r²SCAN": 2.54}, "in_HSE06": {"net_spin_moment_mu_B": 0, "atoms": [{"atom": "Al110", "bonds_angstrom": {"As114": 2.405, "As118": 2.415, "As102": 2.417}, "bond_angles_degrees": [117.2, 117.5, 118.7], "iao_charge": 0.41, "iao_charge_in_the_clean_stack": 0.33}, {"atom": "Ga93", "bonds_angstrom": {"As81": 2.411, "As86": 2.415, "As101": 2.419}, "bond_angles_degrees": [117.6, 118.5, 119.6], "iao_charge": 0.23, "iao_charge_in_the_clean_stack": 0.11}, {"atom": "In90", "bonds_angstrom": {"As104": 2.675, "As88": 2.683, "As82": 2.741, "In105": 3.063}, "bond_angles_degrees": [98.9, 99.1, 99.2, 100.4, 101.4, 149.1], "iao_charge": 0.11, "iao_charge_in_the_clean_stack": 0.24}, {"atom": "In105", "bonds_angstrom": {"As120": 2.669, "As103": 2.682, "As113": 2.736, "In90": 3.063}, "bond_angles_degrees": [98.8, 99.8, 100.3, 100.9, 101.0, 147.8], "iao_charge": 0.12, "iao_charge_in_the_clean_stack": 0.25}], "distances_across_the_defect_angstrom": {"In90–In105": 3.06, "Al110–In90": 4.23, "Al110–In105": 4.28, "Ga93–In90": 4.35, "Ga93–In105": 4.36, "Al110–Ga93": 5.13}, "new_bonds_angstrom": {"In90–In105": 3.06}, "largest_move_of_a_host_atom_angstrom": {"within 5 Å": 0.58, "beyond": 0.2}, "localised_orbitals": [{"eV": 1.19, "spin": "both", "filling": 0.0, "share_on_the_near_atoms": 0.49, "largest_shares": {"Ga93": 0.16, "In90": 0.08, "In105": 0.06, "In91": 0.03}}, {"eV": 1.4, "spin": "both", "filling": 0.0, "share_on_the_near_atoms": 0.45, "largest_shares": {"Ga93": 0.09, "In90": 0.09, "In105": 0.06, "Al110": 0.04}}, {"eV": 1.58, "spin": "both", "filling": 0.0, "share_on_the_near_atoms": 0.56, "largest_shares": {"Al110": 0.23, "In105": 0.06, "In90": 0.06, "As102": 0.04}}], "included_correction_for_periodic_images_eV": 0.05, "near_atoms_angstrom": {"In90": [-1.48, -1.11, -1.05], "In105": [-1.5, 1.06, 1.11], "Al110": [1.59, -1.83, 1.77], "Ga93": [1.64, 1.83, -1.81], "As113": [-0.05, 2.73, 2.73], "As82": [-0.06, -2.74, -2.73], "As118": [2.73, -0.04, 2.93], "As86": [2.74, -0.01, -2.93], "As101": [2.76, 2.96, 0.01], "As102": [2.74, -2.99, -0.01], "As88": [-3.14, 0.0, -2.85], "As103": [-3.14, 2.87, 0.02], "As120": [-3.16, -0.05, 2.88], "As104": [-3.14, -2.92, 0.0], "As81": [-0.05, 3.06, -3.01], "As114": [-0.06, -3.07, 3.02], "Al125": [1.31, 1.42, 4.36]}}, "change of HSE06's formation energy in a cell of twice the area, eV": 0.02}, {"charge": "0", "formation_energy_eV": {"HSE06": 3.12, "HISS": 3.56, "r²SCAN": 3.05}, "in_HSE06": {"net_spin_moment_mu_B": 1, "atoms": [{"atom": "Al110", "bonds_angstrom": {"As114": 2.41, "As102": 2.414, "As118": 2.418}, "bond_angles_degrees": [117.2, 117.4, 119.0], "iao_charge": 0.41, "iao_charge_in_the_clean_stack": 0.33}, {"atom": "Ga93", "bonds_angstrom": {"As81": 2.488, "As101": 2.497, "As86": 2.517}, "bond_angles_degrees": [107.6, 107.9, 109.0], "iao_charge": 0.0, "iao_charge_in_the_clean_stack": 0.11}, {"atom": "In90", "bonds_angstrom": {"As104": 2.68, "As88": 2.684, "As82": 2.736, "In105": 3.023}, "bond_angles_degrees": [99.3, 99.3, 99.4, 100.0, 102.9, 147.6], "iao_charge": 0.12, "iao_charge_in_the_clean_stack": 0.24}, {"atom": "In105", "bonds_angstrom": {"As103": 2.688, "As120": 2.712, "As113": 2.753, "In90": 3.023}, "bond_angles_degrees": [97.6, 98.4, 98.4, 99.6, 102.1, 150.5], "iao_charge": 0.13, "iao_charge_in_the_clean_stack": 0.25}], "distances_across_the_defect_angstrom": {"In90–In105": 3.02, "Ga93–In105": 3.69, "Ga93–In90": 3.82, "Al110–In90": 4.24, "Al110–In105": 4.26, "Al110–Ga93": 4.65}, "new_bonds_angstrom": {"In90–In105": 3.02}, "largest_move_of_a_host_atom_angstrom": {"within 5 Å": 0.63, "beyond": 0.22}, "hirshfeld_spins": {"Ga93": 0.34, "In90": 0.07, "As81": 0.06, "As101": 0.06}, "hyperfine_couplings_MHz": [{"atom": "Ga93", "isotope": "Ga-69", "isotropic": 2001.7, "principal_values": [1936.1, 1936.6, 2132.4]}, {"atom": "In90", "isotope": "In-115", "isotropic": 744.3, "principal_values": [725.1, 735.9, 771.8]}, {"atom": "As101", "isotope": "As-75", "isotropic": 173.9, "principal_values": [157.4, 162.6, 201.7]}, {"atom": "As81", "isotope": "As-75", "isotropic": 145.3, "principal_values": [127.4, 131.9, 176.6]}], "localised_orbitals": [{"eV": 0.37, "spin": "up", "filling": 1.0, "share_on_the_near_atoms": 0.64, "largest_shares": {"Ga93": 0.27, "In90": 0.06, "As86": 0.06, "As101": 0.06}}, {"eV": 1.15, "spin": "down", "filling": 0.0, "share_on_the_near_atoms": 0.55, "largest_shares": {"Ga93": 0.23, "In90": 0.07, "As101": 0.05, "As81": 0.04}}, {"eV": 1.46, "spin": "up", "filling": 0.0, "share_on_the_near_atoms": 0.49, "largest_shares": {"In90": 0.1, "In105": 0.1, "Al110": 0.07, "As113": 0.04}}, {"eV": 1.51, "spin": "down", "filling": 0.0, "share_on_the_near_atoms": 0.46, "largest_shares": {"In90": 0.09, "Al110": 0.08, "In105": 0.08, "Ga93": 0.04}}], "included_correction_for_periodic_images_eV": 0.0, "near_atoms_angstrom": {"In105": [-1.44, 1.06, 1.03], "In90": [-1.48, -1.12, -1.06], "Ga93": [1.25, 1.52, -1.45], "Al110": [1.6, -1.83, 1.76], "As113": [-0.04, 2.73, 2.72], "As82": [-0.05, -2.75, -2.73], "As86": [2.69, 0.03, -2.88], "As118": [2.74, -0.04, 2.92], "As101": [2.73, 2.94, -0.02], "As102": [2.75, -2.99, -0.01], "As120": [-3.13, -0.02, 2.85], "As81": [-0.02, 3.03, -2.97], "As88": [-3.13, 0.0, -2.86], "As103": [-3.13, 2.88, 0.0], "As114": [-0.06, -3.06, 3.0], "As104": [-3.16, -2.93, -0.01], "Al125": [1.31, 1.42, 4.34]}}, "change of HSE06's formation energy in a cell of twice the area, eV": 0.1, "higher_forms_without_the_electronic_search": {"r²SCAN": [{"eV_higher": 0.23, "net_spin_moment_mu_B": 1, "new_bonds_angstrom": {"In90–In105": 3.04}}]}}, {"charge": "−1", "formation_energy_eV": {"HSE06": 3.83, "HISS": 4.54, "r²SCAN": 3.53}, "in_HSE06": {"net_spin_moment_mu_B": 0, "atoms": [{"atom": "Al110", "bonds_angstrom": {"As114": 2.41, "As102": 2.42, "As118": 2.433}, "bond_angles_degrees": [116.6, 117.7, 117.9], "iao_charge": 0.41, "iao_charge_in_the_clean_stack": 0.33}, {"atom": "Ga93", "bonds_angstrom": {"As101": 2.494, "As81": 2.519, "As86": 2.635, "In105": 2.835}, "bond_angles_degrees": [99.3, 103.0, 104.0, 106.7, 109.0, 133.4], "iao_charge": -0.06, "iao_charge_in_the_clean_stack": 0.11}, {"atom": "In90", "bonds_angstrom": {"As104": 2.633, "As88": 2.72, "As82": 2.726, "In105": 2.96}, "bond_angles_degrees": [96.6, 98.3, 100.5, 103.1, 114.8, 135.8], "iao_charge": 0.08, "iao_charge_in_the_clean_stack": 0.24}, {"atom": "In105", "bonds_angstrom": {"As103": 2.749, "As113": 2.81, "Ga93": 2.835, "In90": 2.96}, "bond_angles_degrees": [84.9, 94.5, 96.6, 103.8, 106.4, 160.5], "iao_charge": 0.1, "iao_charge_in_the_clean_stack": 0.25}, {"atom": "As120", "bonds_angstrom": {"Al112": 2.473, "Al127": 2.485, "In122": 2.599}, "bond_angles_degrees": [101.8, 103.9, 106.6], "iao_charge": -0.33, "iao_charge_in_the_clean_stack": -0.29}], "distances_across_the_defect_angstrom": {"Ga93–In105": 2.84, "In90–In105": 2.96, "Ga93–In90": 3.91, "Al110–In105": 4.06, "Al110–In90": 4.17, "Al110–Ga93": 4.57}, "new_bonds_angstrom": {"In90–In105": 2.96, "Ga93–In105": 2.84}, "broken_bonds_angstrom": {"In105–As120": 3.05}, "largest_move_of_a_host_atom_angstrom": {"within 5 Å": 1.08, "beyond": 0.24}, "localised_orbitals": [{"eV": 0.41, "spin": "both", "filling": 1.0, "share_on_the_near_atoms": 0.65, "largest_shares": {"Ga93": 0.16, "In90": 0.13, "In105": 0.08, "As120": 0.05}}, {"eV": 1.62, "spin": "both", "filling": 0.0, "share_on_the_near_atoms": 0.36, "largest_shares": {"Al110": 0.11, "In105": 0.05, "In90": 0.05, "Ga93": 0.02}}, {"eV": 1.92, "spin": "both", "filling": 0.0, "share_on_the_near_atoms": 0.36, "largest_shares": {"In105": 0.07, "Al110": 0.06, "Ga93": 0.04, "In90": 0.04}}], "included_correction_for_periodic_images_eV": 0.0, "near_atoms_angstrom": {"In105": [-1.01, 1.11, 0.65], "In90": [-1.53, -1.28, -1.02], "Ga93": [1.08, 1.64, -1.2], "Al110": [1.56, -1.84, 1.73], "As86": [2.55, 0.1, -2.75], "As113": [-0.02, 2.73, 2.72], "As82": [-0.07, -2.81, -2.74], "As118": [2.73, -0.04, 2.89], "As120": [-3.01, 0.1, 2.71], "As102": [2.75, -3.01, -0.02], "As101": [2.78, 3.01, 0.01], "As103": [-3.06, 2.82, 0.0], "As88": [-3.12, -0.04, -2.84], "As81": [-0.01, 3.06, -2.96], "As114": [-0.07, -3.07, 3.02], "As104": [-3.22, -3.0, 0.02], "Al125": [1.32, 1.43, 4.33], "In122": [-1.67, -1.43, 4.34], "Al112": [-4.49, -1.48, 1.5], "Al127": [-4.45, 1.37, 4.28]}}, "change of HSE06's formation energy in a cell of twice the area, eV": 0.04, "higher_forms_without_the_electronic_search": {"r²SCAN": [{"eV_higher": 0.13, "net_spin_moment_mu_B": 0, "new_bonds_angstrom": {"In90–Ga93": 2.82, "In90–In105": 2.98}, "broken_bonds_angstrom": {"In90–As104": 3.14}}, {"eV_higher": 0.25, "net_spin_moment_mu_B": 0, "new_bonds_angstrom": {"In90–In105": 3.02}, "broken_bonds_angstrom": {"As81–Ga93": 2.85}}, {"eV_higher": 0.44, "net_spin_moment_mu_B": 0, "new_bonds_angstrom": {"In90–In105": 2.96, "In105–Al110": 2.79}, "broken_bonds_angstrom": {"As103–In105": 3.38}}]}}, {"charge": "−2", "formation_energy_eV": {"HSE06": 5.01, "HISS": 5.98, "r²SCAN": 4.45}, "in_HSE06": {"net_spin_moment_mu_B": 1, "atoms": [{"atom": "Al110", "bonds_angstrom": {"As114": 2.459, "As118": 2.489, "As102": 2.528, "In105": 2.997}, "bond_angles_degrees": [96.2, 106.2, 107.5, 109.9, 111.1, 125.4], "iao_charge": 0.23, "iao_charge_in_the_clean_stack": 0.33}, {"atom": "Ga93", "bonds_angstrom": {"As101": 2.501, "As81": 2.51, "As86": 2.6, "In105": 2.75}, "bond_angles_degrees": [102.1, 103.1, 104.3, 108.5, 112.2, 125.7], "iao_charge": -0.05, "iao_charge_in_the_clean_stack": 0.11}, {"atom": "In90", "bonds_angstrom": {"As104": 2.624, "As88": 2.682, "As82": 2.699, "In105": 2.933}, "bond_angles_degrees": [102.6, 103.6, 105.3, 105.5, 112.2, 125.3], "iao_charge": 0.13, "iao_charge_in_the_clean_stack": 0.24}, {"atom": "In105", "bonds_angstrom": {"Ga93": 2.75, "As113": 2.864, "In90": 2.933, "Al110": 2.997}, "bond_angles_degrees": [82.7, 89.1, 94.1, 99.0, 100.3, 171.1], "iao_charge": 0.02, "iao_charge_in_the_clean_stack": 0.25}, {"atom": "As103", "bonds_angstrom": {"Ga95": 2.464, "Al111": 2.509, "In89": 2.611}, "bond_angles_degrees": [100.8, 104.8, 105.2], "iao_charge": -0.25, "iao_charge_in_the_clean_stack": -0.23}, {"atom": "As120", "bonds_angstrom": {"Al112": 2.468, "Al127": 2.478, "In122": 2.599}, "bond_angles_degrees": [102.2, 103.3, 105.4], "iao_charge": -0.34, "iao_charge_in_the_clean_stack": -0.29}], "distances_across_the_defect_angstrom": {"Ga93–In105": 2.75, "In90–In105": 2.93, "Al110–In105": 3.0, "Al110–In90": 3.92, "Ga93–In90": 3.99, "Al110–Ga93": 4.21}, "new_bonds_angstrom": {"In90–In105": 2.93, "Ga93–In105": 2.75, "In105–Al110": 3.0}, "broken_bonds_angstrom": {"As103–In105": 3.16, "In105–As120": 3.19}, "largest_move_of_a_host_atom_angstrom": {"within 5 Å": 1.47, "beyond": 0.28}, "hirshfeld_spins": {"Al110": 0.18, "In105": 0.16, "In90": 0.14, "As88": 0.06}, "hyperfine_couplings_MHz": [{"atom": "In90", "isotope": "In-115", "isotropic": 1665.9, "principal_values": [1616.6, 1627.1, 1754.1]}, {"atom": "In105", "isotope": "In-115", "isotropic": -308.3, "principal_values": [-376.7, -366.4, -181.7]}, {"atom": "Al110", "isotope": "Al-27", "isotropic": 254.3, "principal_values": [233.8, 235.1, 293.9]}, {"atom": "As103", "isotope": "As-75", "isotropic": 141.0, "principal_values": [129.5, 131.3, 162.3]}], "localised_orbitals": [{"eV": 0.42, "spin": "up", "filling": 1.0, "share_on_the_near_atoms": 0.64, "largest_shares": {"Ga93": 0.16, "In105": 0.1, "As120": 0.07, "In90": 0.05}}, {"eV": 0.51, "spin": "down", "filling": 1.0, "share_on_the_near_atoms": 0.65, "largest_shares": {"Ga93": 0.16, "In105": 0.1, "In90": 0.07, "As120": 0.07}}, {"eV": 0.74, "spin": "up", "filling": 1.0, "share_on_the_near_atoms": 0.68, "largest_shares": {"In90": 0.14, "Al110": 0.13, "In105": 0.12, "As88": 0.06}}, {"eV": 1.4, "spin": "down", "filling": 0.0, "share_on_the_near_atoms": 0.62, "largest_shares": {"Al110": 0.14, "In90": 0.12, "In105": 0.12, "As88": 0.05}}], "included_correction_for_periodic_images_eV": 0.08, "near_atoms_angstrom": {"In105": [-0.59, 0.74, 0.7], "Ga93": [1.12, 1.61, -1.27], "In90": [-1.6, -1.31, -1.15], "Al110": [1.21, -1.48, 1.59], "As86": [2.59, 0.08, -2.78], "As113": [-0.01, 2.7, 2.7], "As102": [2.64, -2.91, 0.06], "As82": [-0.07, -2.82, -2.78], "As118": [2.74, -0.06, 2.93], "As120": [-2.99, 0.1, 2.71], "As103": [-2.99, 2.72, 0.12], "As101": [2.77, 3.0, -0.01], "As81": [-0.03, 3.08, -2.95], "As88": [-3.18, -0.01, -2.87], "As114": [-0.04, -3.04, 3.02], "As104": [-3.22, -2.99, 0.04], "Al125": [1.36, 1.44, 4.32], "In122": [-1.68, -1.46, 4.32], "In89": [-1.68, 4.4, -1.4], "Al112": [-4.49, -1.46, 1.52], "Ga95": [-4.5, 1.53, -1.42], "Al127": [-4.45, 1.36, 4.26], "Al111": [-4.46, 4.3, 1.4]}}, "change of HSE06's formation energy in a cell of twice the area, eV": 0.14, "higher_forms_without_the_electronic_search": {"HSE06": [{"eV_higher": 0.15, "net_spin_moment_mu_B": 1, "new_bonds_angstrom": {"In90–In105": 3.02, "In90–Al110": 2.95, "Ga93–In105": 3.04}, "broken_bonds_angstrom": {"As88–In90": 3.05}}], "r²SCAN": [{"eV_higher": 0.09, "net_spin_moment_mu_B": 1, "new_bonds_angstrom": {"In90–Ga93": 2.75, "In90–In105": 2.95, "In90–Al110": 2.86}, "broken_bonds_angstrom": {"As88–In90": 3.2, "In90–As104": 3.28}}, {"eV_higher": 0.15, "net_spin_moment_mu_B": 1, "new_bonds_angstrom": {"In90–In105": 2.98, "In90–Al110": 3.05, "Ga93–In105": 2.97}}]}}, {"charge": "−3", "formation_energy_eV": {"HSE06": 6.08, "HISS": 7.24, "r²SCAN": 5.3}, "in_HSE06": {"net_spin_moment_mu_B": 0, "atoms": [{"atom": "Al110", "bonds_angstrom": {"As114": 2.471, "As118": 2.475, "As102": 2.54, "In105": 2.686}, "bond_angles_degrees": [100.3, 104.7, 109.2, 111.4, 113.4, 118.1], "iao_charge": 0.17, "iao_charge_in_the_clean_stack": 0.33}, {"atom": "Ga93", "bonds_angstrom": {"As101": 2.511, "As81": 2.512, "As86": 2.582, "In105": 2.678}, "bond_angles_degrees": [101.7, 103.9, 105.4, 108.1, 117.9, 118.8], "iao_charge": -0.04, "iao_charge_in_the_clean_stack": 0.11}, {"atom": "In90", "bonds_angstrom": {"As104": 2.648, "As88": 2.657, "As82": 2.741, "In105": 2.811}, "bond_angles_degrees": [101.1, 103.5, 103.9, 112.6, 116.5, 117.3], "iao_charge": 0.09, "iao_charge_in_the_clean_stack": 0.24}, {"atom": "In105", "bonds_angstrom": {"Ga93": 2.678, "Al110": 2.686, "In90": 2.811, "As113": 2.991}, "bond_angles_degrees": [91.5, 97.2, 97.7, 102.3, 105.5, 155.3], "iao_charge": -0.05, "iao_charge_in_the_clean_stack": 0.25}, {"atom": "As103", "bonds_angstrom": {"Ga95": 2.456, "Al111": 2.47, "In89": 2.603}, "bond_angles_degrees": [100.0, 103.7, 105.4], "iao_charge": -0.28, "iao_charge_in_the_clean_stack": -0.23}, {"atom": "As120", "bonds_angstrom": {"Al112": 2.47, "Al127": 2.472, "In122": 2.599}, "bond_angles_degrees": [102.0, 102.8, 105.1], "iao_charge": -0.34, "iao_charge_in_the_clean_stack": -0.29}], "distances_across_the_defect_angstrom": {"Ga93–In105": 2.68, "Al110–In105": 2.69, "In90–In105": 2.81, "Ga93–In90": 3.93, "Al110–In90": 4.13, "Al110–Ga93": 4.27}, "new_bonds_angstrom": {"In90–In105": 2.81, "Ga93–In105": 2.68, "In105–Al110": 2.69}, "broken_bonds_angstrom": {"As103–In105": 3.61, "In105–As120": 3.39}, "largest_move_of_a_host_atom_angstrom": {"within 5 Å": 1.87, "beyond": 0.33}, "localised_orbitals": [{"eV": 0.6, "spin": "both", "filling": 1.0, "share_on_the_near_atoms": 0.64, "largest_shares": {"Ga93": 0.15, "In105": 0.12, "As120": 0.07, "Al110": 0.05}}, {"eV": 0.86, "spin": "both", "filling": 1.0, "share_on_the_near_atoms": 0.68, "largest_shares": {"In90": 0.16, "In105": 0.14, "Al110": 0.09, "As88": 0.05}}], "included_correction_for_periodic_images_eV": 0.2, "near_atoms_angstrom": {"In105": [-0.28, 0.45, 0.65], "In90": [-1.65, -1.18, -1.18], "Ga93": [1.15, 1.58, -1.31], "Al110": [1.3, -1.45, 1.69], "As113": [-0.02, 2.66, 2.66], "As86": [2.6, 0.07, -2.81], "As102": [2.64, -2.9, 0.09], "As82": [-0.11, -2.8, -2.77], "As120": [-2.97, 0.11, 2.69], "As101": [2.77, 2.99, -0.01], "As103": [-3.04, 2.74, 0.16], "As118": [2.84, -0.06, 3.03], "As81": [-0.05, 3.08, -2.93], "As114": [0.0, -3.06, 3.05], "As104": [-3.21, -2.96, 0.0], "As88": [-3.27, 0.02, -2.92], "Al125": [1.38, 1.45, 4.31], "In122": [-1.66, -1.45, 4.3], "In89": [-1.72, 4.39, -1.36], "Al112": [-4.48, -1.45, 1.51], "Ga95": [-4.53, 1.58, -1.42], "Al127": [-4.42, 1.36, 4.25], "Al111": [-4.48, 4.33, 1.37]}}, "change of HSE06's formation energy in a cell of twice the area, eV": 0.19, "higher_forms_without_the_electronic_search": {"r²SCAN": [{"eV_higher": 0.22, "net_spin_moment_mu_B": 0, "new_bonds_angstrom": {"In90–Ga93": 2.67, "In90–In105": 2.79, "In90–Al110": 2.65}, "broken_bonds_angstrom": {"As88–In90": 3.61, "In90–As104": 3.51}}, {"eV_higher": 0.51, "net_spin_moment_mu_B": 0, "new_bonds_angstrom": {"In90–Ga93": 2.57, "Ga93–In105": 2.55, "Ga93–Al110": 2.43}, "broken_bonds_angstrom": {"As81–Ga93": 4.27, "As86–Ga93": 3.85, "Ga93–As101": 3.9}}, {"eV_higher": 0.58, "net_spin_moment_mu_B": 0, "new_bonds_angstrom": {"In90–In105": 3.1, "Ga93–In105": 2.88, "Ga93–Al110": 2.76}, "broken_bonds_angstrom": {"As81–Ga93": 3.22}}]}}], "charges_tried_and_not_held": {"r²SCAN": {"+2": "a hole lay in the stack's own filled states, wholly or in part", "−4": "an electron lay in the stack's own empty states, wholly or in part"}}, "agreement_of_the_functionals": {"formation_energies_of_one_sign": "7 of 7"}, "run_times": ["r²SCAN relaxation in our DFT code (192 atoms): 98 s on 16 vCPUs (AMD EPYC).", "search of the defect's forms with the learned potential PET-MAD, 2 runs (191 atoms): 129 to 197 s each on 16 vCPUs (AMD EPYC, Intel Xeon).", "r²SCAN single point with a search for lower states in our DFT code (192 atoms): 137 s on 32 vCPUs (AMD EPYC).", "r²SCAN rough single points on the proposed forms in our DFT code, 6 runs (191 atoms): 131 to 325 s each on 16 vCPUs (AMD EPYC, AMD EPYC 9755).", "r²SCAN relaxation in our DFT code, 65 runs (191 to 192 atoms): 12 to 67 s each on one H100.", "relaxations with a learned potential, and not DFT, 12 runs (191 atoms): 5 to 22 s each on one shared H100.", "r²SCAN single point with a search for lower states in our DFT code, 6 runs (191 atoms): 16 to 26 s each on one H100.", "HSE06 relaxation in our DFT code (192 atoms): 211 s on 32 vCPUs (AMD EPYC).", "HSE06 single point with a search for lower states in our DFT code (192 atoms): 59 s on one H200.", "HSE06 relaxation in our DFT code, 21 runs (191 to 384 atoms): 21 to 179 s each on one H100.", "HSE06 single point with a search for lower states in our DFT code, 17 runs (191 atoms): 60 to 84 s each on one H100.", "HISS single point with a search for lower states in our DFT code, 8 runs (191 to 192 atoms): 78 to 91 s each on one H100.", "TASK single point with a search for lower states in our DFT code, 7 runs (191 atoms): 16 to 23 s each on one H100.", "TASK single point with a search for lower states in our DFT code (192 atoms): 144 s on 32 vCPUs (AMD EPYC)."]}